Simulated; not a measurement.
{"material": "amorphous Si₆₅Al₃₀B₅ oxynitride with 56% N", "family": "silicate glasses and oxynitrides", "design": {"base": "Si", "second": "B", "second_percent": 5, "third": "Al", "third_percent": 30, "fourth": null, "fourth_percent": 0, "nitrogen": 56}, "nominal_atomic_percent": {"Al": 12.37, "B": 2.06, "N": 32.91, "O": 25.86, "Si": 26.8}, "method": "One cell of this glass, which learned potentials quenched from the melt and DFT then relaxed. One cell's values scatter about the glass's. Springs kept the hot anions from pairing. So fast a quench leaves more disorder than a real glass has, and the composition may really crystallise or unmix. VASP then calculated the cells in r²SCAN+rVV10 at one k-point, without spin. A cell counts as relaxed if no force is over 0.15 eV/Å. A learned potential proposes how the ions follow a strain or a field, and directions in which it slides are pinned. That can leave one cell's modulus a fifth too high. The moduli are Voigt's averages, an upper bound. Neighbours are counted within 1.32 times the cation's usual distance to its three nearest anions, and their means are over the cations. The mean bond length averages each kind of bond's median. The formation energy is from the elements' crystals and molecules, whose runs had their own cutoff and k-meshes, with no correction. The electrons' responses are plain r²SCAN's. The spectrum is of independent electrons on a finer mesh, with the empty bands raised by HSE06's shift. Tauc's line is fitted where α is 30,000 to 200,000 per cm, and no gap is given where it ends well below the cells' lowest transitions. The index is at 633 nm, from ε∞ in a finite field, with that spectrum's dispersion.", "check_against_measurements": {"summary": "Against measurements on dense films and bulk glasses of oxides and oxynitrides, this method's mean error, and its root-mean-square error in a change, were: density 1% low and 5% (45 cases); Young's modulus 18% low and 21% (29 cases); index 1% high and 3% (34 cases); dielectric constant κ 3% low and 37% (76 cases); Tauc gap 13% low and 23% (31 cases, and 1 with no value). Over amorphous materials of all sorts, they were 1% high and 2% for 50 bond lengths, and 1% high and 13% for 53 coordination numbers. No formation energy or thermal conductivity was compared.", "properties": {"density": {"bar": "met", "least_change_taken_as_resolved": "12%"}, "Young's modulus": {"bar": "missed, with an error in a change of 21% (23% among films), against a bar of 11% and 64% for predicting no change", "least_change_taken_as_resolved": "26%"}, "refractive index": {"bar": "missed, with an error in a change of 4.1% among films, against a bar of 3.5% and 19% for predicting no change", "least_change_taken_as_resolved": "7%"}, "dielectric constant κ": {"bar": "missed, with an error in a change of 37% (45% among films), against a bar of 15% and 90% for predicting no change", "least_change_taken_as_resolved": "45%"}, "Tauc gap": {"bar": "missed, with an error in a change of 23%, against a bar of 9% and 39% for predicting no change", "least_change_taken_as_resolved": "26%"}, "mean bond length": {"bar": "missed, with an error in a change of 2.7% among films, against a bar of 2% and 22% for predicting no change", "least_change_taken_as_resolved": "4%"}, "mean coordination number": {"bar": "missed, with an error in a change of 13% (15% among films), against a bar of 10% and 69% for predicting no change", "least_change_taken_as_resolved": "17%"}}}, "atoms_in_the_cell": {"Al": 12, "B": 2, "N": 32, "O": 25, "Si": 26}, "density_g_per_cm3": 2.948, "youngs_modulus_gpa": 189.436, "mean_coordination": 4.075, "mean_bond_length_angstrom": 1.751, "formation_energy_ev_per_atom": -1.868, "bulk_modulus_gpa": 135.621, "shear_modulus_gpa": 74.746, "failures": [], "structure_from_the_learned_potential": {"cubic_cell_side_angstrom": 10.298, "positions_angstrom": {"Al": [[0.465, 0.387, 6.805], [2.299, 7.895, 8.001], [2.414, 3.915, 2.78], [1.355, 0.095, 9.57], [4.929, 10.097, 4.081], [0.555, 4.988, 1.162], [7.882, 8.433, 2.215], [5.442, 0.153, 0.92], [10.154, 3.839, 4.233], [8.754, 4.291, 9.823], [7.93, 9.732, 5.317], [2.152, 1.463, 4.376]], "B": [[8.578, 5.647, 2.425], [4.501, 7.674, 2.955]], "N": [[6.289, 6.583, 10.07], [9.242, 8.489, 1.006], [9.734, 10.229, 9.251], [5.755, 2.452, 7.83], [4.754, 7.063, 1.636], [1.292, 6.629, 5.012], [7.187, 2.072, 2.86], [8.86, 2.573, 5.185], [3.63, 5.708, 6.223], [9.484, 0.926, 1.596], [5.293, 2.027, 0.599], [1.941, 10.018, 7.833], [7.303, 0.675, 8.233], [2.972, 2.829, 8.956], [3.812, 7.142, 8.839], [3.307, 7.368, 3.733], [6.123, 4.507, 2.137], [9.191, 9.849, 6.586], [2.02, 3.353, 4.489], [7.544, 3.04, 10.293], [0.754, 6.821, 7.666], [0.537, 3.407, 2.299], [3.186, 8.315, 6.422], [0.362, 4.333, 9.496], [1.706, 9.278, 0.725], [4.235, 0.112, 2.407], [6.49, 0.798, 5.34], [0.806, 6.638, 0.21], [7.273, 10.072, 1.185], [7.558, 6.681, 2.374], [10.291, 4.509, 6.107], [6.341, 6.443, 7.35]], "O": [[1.768, 1.072, 2.52], [3.502, 0.397, 5.113], [6.317, 5.965, 4.677], [0.437, 2.268, 7.588], [3.061, 0.849, 0.199], [1.805, 5.544, 2.423], [8.399, 3.3, 7.98], [8.205, 9.764, 3.54], [4.118, 4.505, 3.919], [8.769, 6.667, 5.982], [3.108, 3.41, 1.301], [0.707, 7.853, 2.699], [6.226, 3.473, 4.835], [3.721, 3.058, 6.402], [0.934, 0.723, 5.224], [9.015, 5.083, 1.184], [6.919, 8.381, 5.595], [8.718, 5.916, 8.952], [5.45, 8.486, 3.538], [9.192, 5.205, 3.538], [4.693, 4.687, 8.454], [4.687, 0.046, 7.337], [7.857, 8.353, 8.566], [4.952, 9.161, 10.17], [0.903, 1.886, 10.243]], "Si": [[4.627, 6.104, 7.685], [1.238, 2.949, 8.963], [4.787, 7.571, 10.212], [3.273, 4.207, 5.37], [2.779, 10.294, 1.612], [0.522, 1.904, 1.63], [7.199, 2.331, 8.757], [6.499, 2.966, 1.396], [6.016, 0.917, 7.084], [7.297, 6.857, 8.735], [7.127, 6.823, 5.839], [7.262, 2.262, 4.615], [8.958, 10.016, 0.439], [6.23, 6.16, 1.453], [5.783, 4.678, 3.858], [0.202, 6.087, 9.06], [9.468, 3.193, 6.688], [4.28, 3.247, 7.913], [1.715, 6.855, 3.39], [3.688, 2.384, 0.233], [0.553, 8.067, 1.084], [2.96, 7.07, 5.399], [8.544, 9.768, 8.116], [3.276, 9.944, 6.66], [8.047, 0.711, 2.426], [0.059, 6.199, 6.166]]}}, "structure_relaxed_by_dft": {"cubic_cell_side_angstrom": 10.271, "positions_angstrom": {"Al": [[0.463, 0.377, 6.78], [2.292, 7.894, 7.975], [2.434, 3.925, 2.771], [1.375, 0.103, 9.549], [4.938, 10.088, 4.073], [0.547, 4.977, 1.168], [7.852, 8.408, 2.207], [5.43, 0.147, 0.907], [10.16, 3.832, 4.216], [8.729, 4.281, 9.796], [7.911, 9.687, 5.302], [2.151, 1.457, 4.355]], "B": [[8.564, 5.638, 2.431], [4.491, 7.671, 2.948]], "N": [[6.27, 6.567, 10.047], [9.216, 8.453, 1.003], [9.722, 10.192, 9.226], [5.746, 2.446, 7.799], [4.736, 7.044, 1.635], [1.295, 6.624, 5.013], [7.153, 2.062, 2.848], [8.836, 2.576, 5.16], [3.618, 5.683, 6.211], [9.461, 0.927, 1.594], [5.277, 2.014, 0.589], [1.94, 9.994, 7.807], [7.302, 0.672, 8.196], [2.955, 2.808, 8.917], [3.776, 7.111, 8.823], [3.298, 7.371, 3.724], [6.107, 4.489, 2.132], [9.18, 9.786, 6.559], [1.99, 3.347, 4.474], [7.528, 3.026, 10.264], [0.745, 6.832, 7.652], [0.54, 3.408, 2.287], [3.206, 8.3, 6.404], [0.363, 4.325, 9.463], [1.699, 9.253, 0.733], [4.228, 0.132, 2.403], [6.471, 0.789, 5.316], [0.811, 6.612, 0.223], [7.257, 10.034, 1.185], [7.534, 6.661, 2.388], [0.017, 4.501, 6.109], [6.321, 6.404, 7.337]], "O": [[1.761, 1.073, 2.517], [3.51, 0.417, 5.097], [6.269, 5.953, 4.667], [0.431, 2.248, 7.562], [3.043, 0.85, 0.193], [1.796, 5.539, 2.425], [8.383, 3.297, 7.959], [8.189, 9.731, 3.537], [4.085, 4.481, 3.895], [8.731, 6.635, 5.962], [3.104, 3.417, 1.284], [0.69, 7.844, 2.707], [6.192, 3.456, 4.825], [3.709, 3.037, 6.376], [0.94, 0.705, 5.202], [8.978, 5.065, 1.182], [6.876, 8.364, 5.608], [8.697, 5.898, 8.922], [5.449, 8.48, 3.526], [9.218, 5.212, 3.534], [4.671, 4.665, 8.456], [4.684, 0.044, 7.326], [7.827, 8.332, 8.547], [4.918, 9.135, 10.14], [0.893, 1.881, 10.213]], "Si": [[4.604, 6.08, 7.677], [1.227, 2.943, 8.932], [4.756, 7.539, 10.185], [3.24, 4.194, 5.361], [2.771, 10.271, 1.611], [0.518, 1.907, 1.623], [7.185, 2.322, 8.729], [6.479, 2.952, 1.386], [6.009, 0.912, 7.061], [7.277, 6.833, 8.713], [7.088, 6.8, 5.83], [7.243, 2.256, 4.601], [8.945, 9.98, 0.437], [6.211, 6.142, 1.454], [5.753, 4.663, 3.844], [0.209, 6.08, 9.041], [9.446, 3.19, 6.665], [4.271, 3.231, 7.886], [1.705, 6.849, 3.392], [3.681, 2.386, 0.217], [0.551, 8.04, 1.089], [2.966, 7.058, 5.387], [8.535, 9.731, 8.088], [3.275, 9.926, 6.64], [8.025, 0.706, 2.42], [0.057, 6.19, 6.154]]}}, "run_times": ["melt and quench on the learned potential PET-MAD-S 1.6 (with VASP's single points, to correct its pressure), 6 runs (97 atoms): 6,031 to 6,900 s each on 4 vCPUs (AMD EPYC).", "r²SCAN+rVV10 relaxation in VASP, 6 runs (97 atoms): 183 to 327 s each on 16 vCPUs (AMD EPYC, Intel Xeon).", "r²SCAN response to a field in VASP, 4 runs (97 atoms): 406 to 1,030 s each on 16 vCPUs (AMD EPYC, Intel Xeon).", "r²SCAN+rVV10 force constants in VASP, 4 runs (97 atoms): 385 to 443 s each on 16 vCPUs (AMD EPYC, Intel Xeon).", "r²SCAN+rVV10 elastic constants in VASP, 6 runs (97 atoms): 520 to 771 s each on 16 vCPUs (AMD EPYC, Intel Xeon).", "HSE06 levels in VASP, 4 runs (97 atoms): 90 to 120 s each on 16 vCPUs (AMD EPYC, Intel Xeon).", "r²SCAN optical spectrum in VASP, 4 runs (97 atoms): 283 to 428 s each on 16 vCPUs (AMD EPYC, Intel Xeon)."]}